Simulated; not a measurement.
{"step": "H2* + Cl* → HCl* + H*", "face": "CoSi₂(110)", "about": "Part of a network of reactions for the thermal atomic layer deposition of CoSi2 on itself. The slab was cut from the crystal at rev-vdW-DF2's lattice (a = 5.349 Å), and is 7.6 Å thick, with its lowest 60% of atoms held and Co and Si outermost. In rev-vdW-DF2 its surface energy is 16% above that of the lowest face that was tried, (111), at chemical potentials midway between those of the film's equilibria with its two neighbouring solids. In rev-vdW-DF2's tests of this slab with Cl, CO and an adatom, a finer k-mesh than the energies' moved an energy of adsorption by up to 0.03 eV (1.8%), a wider cell (where the site was the same) by 0.02 eV (1.3%), and more held layers by 0.03 eV (1.8%), where the percentages are of those energies' mean size.", "method": "Plane-wave PAW DFT in our DFT code. rev-vdW-DF2 made the structures and vibrations, from starts that learned potentials proposed, and r²SCAN+rVV10, optB88-vdW and RPBE are single points on those structures. optB88-vdW is close kin to rev-vdW-DF2, so their agreement shows little, and RPBE has no dispersion, so it binds large fragments too weakly. A star marks what is adsorbed. Each fragment is alone in its cell on a clean face, where a film that grows is crowded and rough. Energies are electronic, with no zero-point energy unless they say so. The slab is Co30Si60, with its lowest 54 atoms held, in a cell of 1.21 nm² by 25 Å, with a dipole correction. Its k-mesh is 2×2 shifted for structures and 3×3 shifted for energies, which are extrapolated from a Gaussian smearing of 0.2 eV. Each energy had a search for lower electronic states. rev-vdW-DF2's also tested for a magnet, and the other methods have spin only where it found one. Wavenumbers are with the slab held still, so by the reduced mass the stretch of a bond to one of its atoms is too low, by up to about half where that atom is much the lighter. Reactants and products are each at their lowest found, and apart, from runs that aren't among those timed here. For a metal complex that any cycle doses, a whole silane, H2, O2, O3 and N2O, that is only among the forms in which it lands from the gas. Atoms count as bonded within 1.22 times the sum of their covalent radii plus 0.1 Å, and hollows of different stacking aren't told apart.", "search": "The learned potential PET-MAD began 18 scans and 40 guesses with the bonds half made, and refined the lowest, which it also tried at 24 other places. Another learned potential climbed from 32 copies of the lowest tops. DFT tried 4 of the lowest paths, and a lower one may exist. Moves between sites and conformers are taken to be faster than the step. One calculator jumped between all these structures, which is the likely cause of any warning on its trajectory's energy.", "known_errors": ["Against 15 barriers of small molecules on Ru, Rh, Ir and NiAl, derived from measurements (three are those of functionals that match molecular beams, one of them RPBE), the mean absolute error was 0.41 eV (46% of the mean size) in rev-vdW-DF2, 0.50 (55%) in r²SCAN+rVV10, 0.35 (39%) in optB88-vdW and 0.16 (18%) in RPBE. On average rev-vdW-DF2 put the 7 from the gas 0.56 eV (77%) too low, the 5 splittings on the surface 0.29 eV (31%) too low and the 3 recombinations 0.28 eV (22%) too high. In rev-vdW-DF2, 29 differences between them of over 0.2 eV (0.87 on average) were 58% off, and 86% had the right sign. So rev-vdW-DF2 missed our pass mark (0.2 eV and 25%, with differences under 50% off and 85% right in sign). RPBE met it. Trends between faces are barely tested. No measured case had a halogen, a precursor or a large ligand, or was on Mo or a silicide.", "A random 162 steps were searched again on PET-MAD alone, about three times as hard and from another seed. In rev-vdW-DF2 its top was over 0.1 eV lower (about 14% of a typical barrier) in 24, and that much higher in 11. Only 10 of the lower ones were converged saddles that lead to the products, and those were at most 0.5 eV lower.", "As a test of the program alone, VASP made r²SCAN+rVV10 single points on the same structures for 1099 steps of smaller fragments without spin. Its barriers differed from our DFT code's by a mean 0.004 eV (0.6% of their mean size), and by at most 0.03."], "outcome": "The top is a saddle that was converged on DFT's forces, with a negative curvature along its mode. DFT relaxations from its two sides gave the structures before and after it. Those could stop at 0.05 eV/Å, so either may be a shelf and no true minimum.", "top_above_the_reactants_eV": {"rev-vdW-DF2": 1.17, "r²SCAN+rVV10": 1.33, "optB88-vdW": 1.17, "RPBE": 1.12, "range": "0.21 eV, 18% of their mean size (0.16 eV without RPBE)"}, "reaction_energy_eV": {"rev-vdW-DF2": 0.96, "r²SCAN+rVV10": 1.02, "optB88-vdW": 0.96, "RPBE": 0.85, "range": "0.17 eV, 18% of their mean size (0.06 eV without RPBE)", "signs": "agree"}, "rates": {"about": "By transition-state theory, at kT/h over the highest in free energy of the top and the two sides, with no tunnelling, diffusion or count of equivalent paths. Where two fragments meet, a constant is per site, and is to be multiplied by both coverages. The adsorbate's atoms vibrate harmonically on a rigid slab, with imaginary modes and those under 50 cm⁻¹ raised to that, which understates the entropy of what is loosely bound.", "°C": [200, 300, 400], "forward": {"rev-vdW-DF2_zero_point_change_to_the_top_eV": -0.08, "rev-vdW-DF2_prefactor_over_the_top_at_300_°C_per_s": "5.5e+12", "log10_rate_constant_per_s": {"rev-vdW-DF2": [1.2, 3.2, 4.6], "r²SCAN+rVV10": [-0.6, 1.8, 3.4], "optB88-vdW": [1.2, 3.2, 4.6], "RPBE": [1.7, 3.6, 5.0], "range": [2.3, 1.8, 1.6], "range_without_RPBE": [1.8, 1.4, 1.2]}}, "backward": {"rev-vdW-DF2_zero_point_change_to_the_top_eV": -0.06, "rev-vdW-DF2_prefactor_over_the_top_at_300_°C_per_s": "5.3e+11", "log10_rate_constant_per_s": {"rev-vdW-DF2": [10.1, 10.4, 10.6], "r²SCAN+rVV10": [9.0, 9.5, 9.8], "optB88-vdW": [10.2, 10.4, 10.6], "RPBE": [9.5, 9.9, 10.1], "range": [1.2, 0.9, 0.8], "range_without_RPBE": [1.2, 0.9, 0.8]}}}, "in_rev-vdW-DF2": {"apart": {"H2*": "H to 1 Co (×2)", "Cl*": "Cl to 1 Co and 1 Si", "HCl*": "Cl to 1 Co", "H*": "H to 1 Co and 1 Si"}, "along_the_path": {"before": {"eV_against_the_top_on_the_structures_mesh": -0.82, "parting_H1–H2_Å": 0.75, "forming_H1–Cl3_Å": 3.53, "bonded": "Cl to 1 Co and 1 Si"}, "top": {"eV_against_the_top_on_the_structures_mesh": 0.0, "parting_H1–H2_Å": 0.97, "forming_H1–Cl3_Å": 1.62, "bonded": "H to 1 Si; Cl to 1 Co"}, "after": {"eV_against_the_top_on_the_structures_mesh": -0.12, "parting_H1–H2_Å": 1.76, "forming_H1–Cl3_Å": 1.32, "bonded": "H to 1 Si; Cl to 1 Co"}}, "at_the_top": {"bonds_to_the_slab_Å": {"H2–Si(s)": [1.73], "Cl3–Co(s)": [2.31]}, "own_bonds_Å": {"H1–H2": 0.97, "H1–Cl3": 1.62}, "bader_charge_e": -0.57, "bader_charges_e": {"H1": 0.27, "H2": -0.4, "Cl3": -0.44}, "work_function_eV": {"clean": 5.09, "with_it": 5.2}, "d_band_centre_of_the_bonded_atoms_when_clean_eV": -1.17, "largest_move_of_a_slab_atom_Å": 0.17, "wavenumbers_cm-1": "512i 69 135 229 373 815 909 1324 1600", "structure_Å": "H1 0.00 0.00 2.04; H2 -0.27 -0.79 1.55; Cl3 0.63 1.45 2.39; Si(s) 0.36 -0.62 -0.05; Co(s) 0.87 1.67 0.11"}}, "run_times": ["a search for a fragment's poses with the learned potential PET-MAD (92 atoms): 335 s on 16 vCPUs (AMD EPYC).", "a search for a step's saddles with the learned potential PET-MAD (93 atoms): 2,379 s on 16 vCPUs (AMD EPYC).", "rev-vdW-DF2 search for a saddle and its ends in our DFT code, with the learned potential PET-MAD choosing the steps, 2 runs (93 atoms): 773 to 988 s each on 16 vCPUs (AMD EPYC, Intel Xeon).", "rev-vdW-DF2 relaxation of a slab in our DFT code (90 atoms): 25 s on 16 vCPUs (AMD EPYC).", "rev-vdW-DF2 single point on a slab in our DFT code, with a search for lower electronic states, 3 runs (90 to 93 atoms): 59 to 470 s each on 16 vCPUs (AMD EPYC, Intel Xeon).", "r²SCAN+rVV10 single point on a slab in our DFT code, with a search for lower electronic states, 2 runs (90 to 93 atoms): 132 to 264 s each on 16 vCPUs (AMD EPYC, Intel Xeon).", "optB88-vdW single point on a slab in our DFT code, with a search for lower electronic states, 2 runs (90 to 93 atoms): 154 to 165 s each on 16 vCPUs (Intel Xeon).", "RPBE single point on a slab in our DFT code, with a search for lower electronic states, 2 runs (90 to 93 atoms): 38 to 72 s each on 16 vCPUs (AMD EPYC, Intel Xeon).", "searches for saddles and their ends with a learned potential, and not DFT (93 atoms): 15 s on one shared H100.", "rev-vdW-DF2 force constants of an adsorbate by finite differences in our DFT code (93 atoms): 278 s on 16 vCPUs (AMD EPYC)."]}